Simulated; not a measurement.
{"formula": "Bi2Mo3O12", "space_group": "P2_1/c", "property": "point defect", "of": {"defect": "F on O's site", "site": ["O", "4e", 0.3754, 0.2069, 0.4284]}, "method": {"name": "r²SCAN supercell at one k-point, searched from several starting structures in PBEsol, corrected for its size, and set against HSE06's band edges", "program": "VASP 6.6.1, with our DFT code for the band edges and the permittivity, and pydefect 0.10.1 for the correction", "known_error": "Twenty donors' levels were 0.15 eV from measured ones on average, but the seven deeper than 0.1 eV were 0.4 off and the worst 1.4; formation energies were 0.5 eV off for Schottky and Frenkel pairs, nearly all in halides, and a like calculation of neutral oxygen vacancies was 0.8 eV off."}, "notes": ["Only the nearest neighbours are listed, so longer bonds may be left out. In such a compound of Bi and Mo, HSE06's gap may be too wide as well as too narrow, and the levels' depths err with it. The edges' error also passes into the formation energies of charged states, and of those with a shallow or localised carrier.", "The remaining notes are on the crystal's structure and ground state.", "With spin–orbit coupling a gap in r²SCAN is usually too narrow, so it needn't be nearer the real one than the gap without."], "caution": "Some of these results are doubtful; see the notes after them.", "structure": {"cell": {"a": 7.709, "b": 11.463, "c": 11.951, "beta": 114.61}, "sites": [["Bi", "4e", 0.09, 0.1294, 0.4181], ["Bi", "4e", 0.2634, 0.6329, 0.7562], ["Mo", "4e", 0.0435, 0.6139, 0.4191], ["Mo", "4e", 0.2601, 0.1321, 0.8006], ["Mo", "4e", 0.4241, 0.6501, 0.1073], ["O", "4e", 0.0444, 0.2087, 0.8007], ["O", "4e", 0.0606, 0.0542, 0.2394], ["O", "4e", 0.1276, 0.2108, 0.0783], ["O", "4e", 0.1345, 0.5493, 0.5777], ["O", "4e", 0.1564, 0.0584, 0.6603], ["O", "4e", 0.2219, 0.6962, 0.1489], ["O", "4e", 0.2319, 0.7043, 0.4328], ["O", "4e", 0.2962, 0.5606, 0.9791], ["O", "4e", 0.3035, 0.0289, 0.9111], ["O", "4e", 0.3754, 0.2069, 0.4284], ["O", "4e", 0.4568, 0.0503, 0.2799], ["O", "4e", 0.4881, 0.185, 0.7973]], "relaxed_in": "r²SCAN", "starting_structure": "a calculated one from the Materials Project"}, "values": {"host_band_gap_eV": 3.68, "stable_charges": [1, 0], "further_charges_may_be_stable": true, "transition_levels": [{"charges": "+1/0", "above_valence_band_eV": 2.64, "below_conduction_band_eV": 1.05, "kind": "electron localised at the defect"}], "formation_energy_with_fermi_level_at_valence_band_top_eV": {"+1": -2.05, "0": 0.58, "-1": 4.41}, "formation_energy_with_fermi_level_in_mid_gap_eV": -0.21, "growth_for_these_energies": {"favours_the_defect": "most", "chemical_potentials_from_elements_at_0_K_eV": {"F": -3.08, "O": -1.59}, "in_equilibrium_with": ["solid Bi₂Mo₂O₉ from the Materials Project", "solid Mo₄O₁₁ from OQMD", "solid BiMoO₄F (structure by analogy)"]}, "unpaired_electrons": {"+1": 0, "0": 1}, "capture_of_a_carrier": {"charge_before": 0, "captures": "hole", "zero_phonon_line_eV": 2.64, "relaxation_energy_eV": 0.91, "mean_phonon_energy_meV": 69, "huang_rhys_factor": null, "classical_barrier_to_nonradiative_capture_eV": 0.83, "emission_peak_if_radiative_eV": 1.73, "emission_width_at_300_K_eV": 0.63}}, "ground_state": {"method": "r²SCAN", "program": "our DFT code", "energy_above_hull_meV_per_atom": 0, "magnetic_order": "none"}, "notes_on_the_results": {"notes": ["Charges from +1 to −1 were calculated, in a supercell of 136 atoms whose images lie 12.0 Å apart. There, at one mean-value k-point, away from Γ, VASP relaxed eleven defect structures with PBEsol, and then, with r²SCAN, the best at each charge that the defect held. A relaxation stops, often at its first step in the second functional, once it is predicted to gain under 4 meV more in the first or 8 meV in the second, and that gain is counted. One that runs out of steps may have up to 50 meV left. The size correction (after Kumagai and Oba) uses a static permittivity of 18 to 37 by axis. Of three sites it is on the one that is lowest at a charge of +1, by 0.38 and 0.41 eV in PBEsol. Its other charges were started only there, and on another site its levels may differ. Of the twelve sites that O has, only three were calculated.", "Aligned by the mean electrostatic potential, HSE06's valence-band top lies 0.47 eV below r²SCAN's, and its conduction-band bottom 0.30 eV above r²SCAN's, whose gap is 2.91 eV with the supercell's settings. These values leave out spin–orbit coupling, which narrows the ground state's gap by 0.17 eV. Unless it is said below, a deep level stays put while those edges move, so its depth changes by that edge's shift.", "At the level (+1/0) the electron is localised on a single Mo (one with 1 F and 5 O neighbours). Its energy is taken from the orbital that it fills, in the distorted cell with that orbital empty, since r²SCAN would spread it out, and moves with the conduction-band bottom from r²SCAN to HSE06. It isn't known whether the defect can turn negative, since no starting structure put a second electron into the first one's distortion.", "At a charge of +1, it has 1 Mo at 2.04 Å and 1 Bi at 2.47 Å, where O had 1 Mo at 1.88 Å and 1 Bi at 2.33 Å, and lies 0.6 Å off the site. At a charge of 0 the defect has the localised electron. 66% of its orbital is on one Mo, with 11% on one O nearby. The Mo's 5 bonds to O, of 1.71 to 2.39 Å, change by between −0.01 and +0.11 Å, and its bond to F, of 2.04 Å, lengthens by 0.02 Å.", "At a charge of 0 the defect can capture a hole from the valence-band top, which frees 2.64 eV. The atoms then move, by 3.9 amu^½ Å in mass-weighted distance, and give 0.91 eV to phonons, so the emission peaks at 1.73 eV. Of that relaxation, 0.24 eV is the correction for the cell's size, mostly for the ions' polarisation beyond it. The motion and its forces are only those within the cell. By the forces that set off that motion, the phonons' mean energy is 69 meV, and so the Huang–Rhys factor is 13. That makes the band 0.59 eV wide at half its height in the cold, and 0.63 eV at 300 K. The two states' parabolas cross 0.83 eV up, which is the classical barrier to capture without light. Any error in HSE06's gap passes into these energies. Stiff modes rule the phonons' mean energy, and far softer ones the atoms' motion, so that Huang–Rhys factor can't be trusted. In our tests in GaN, this method's emission peaks were 0.15 to 0.9 eV too low.", "At a charge of −1 the extra electrons spread widely from each of the search's usual starting structures that settled in PBEsol, whose conduction band lies too low. So three distorted starting structures were relaxed again at a k-point where that band lies 0.07 eV higher. The lowest structure that kept those electrons localised was relaxed in r²SCAN at the usual k-point, and kept them there too.", "By this method an electron also traps itself in the perfect crystal, by 0.56 eV, so no more than the rest of its depth binds it to the defect.", "F₂ and O₂ are taken as no richer than at 1000 K and 1 bar, and all else is at 0 K. With the Fermi level less than 2.05 eV above the valence-band top its energy is below zero, so it would form until it had pushed the Fermi level back.", "Another form of this crystal is 1 meV per atom lower, so this one may be unstable to a distortion that this supercell can't hold.", "The remaining notes are on the crystal's structure and ground state.", "The ground state's band edges weren't searched for again with spin–orbit coupling, so its gap with that may be too wide.", "Without spin–orbit coupling, a wide gap in r²SCAN of an oxide of Bi is typically within about 10% of the measured edge of absorption."]}, "run_times": {"this_property": ["Our DFT code, r²SCAN single point (68 atoms, 12 k-points): 19 s on 16 vCPUs (AMD EPYC).", "Our DFT code, HSE06 single point with band energies (68 atoms, 6 k-points, bands at 3 k-points): 7.0 min on 32 vCPUs (AMD EPYC).", "Our DFT code, r²SCAN single point with band energies (68 atoms, 24 k-points, bands at 4 k-points): 31 s on 16 vCPUs (AMD EPYC).", "Our DFT code, r²SCAN DFPT Γ-point phonons, permittivity and Born charges with their ground state (68 atoms, 20 k-points, further k-points of its own for the field's response): 13 min on 16 vCPUs (AMD EPYC).", "pydefect, finite-size charge corrections, 14 runs: 2 to 6 s each on 4 vCPUs (AMD EPYC), summing to 40 s.", "Its runs, timed or not, include those on the perfect crystal, and any on an element, but not those behind its hull of competing phases."]}}